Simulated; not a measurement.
{"formula": "Ca3EuSb2O", "space_group": "I4mm", "property": "band gap", "method": {"name": "HSE06, without phonons or spin–orbit coupling", "program": "our DFT code", "known_error": "In our tests on three rock-salt chalcogenides of divalent europium, HSE06's gap was 1 to 1.5 eV narrower than the measured one, and we have no test on its other compounds."}, "notes": ["The least direct gap is taken within one spin.", "With divalent europium this gap depends on the code: VASP's is usually about 0.3 eV narrower than our DFT code's.", "HSE06 with spin–orbit coupling isn't set up here for magnets.", "Spin–orbit coupling, which is left out, may change this gap.", "Coordinates of k are in the reciprocal axes of the conventional cell.", "The remaining notes are on the crystal's structure and ground state.", "r²SCAN can make the volume of a compound of divalent Eu 5% too small."], "caution": "The crystal's structure or ground state is in some doubt; see the notes after the results.", "values": {"band_gap_eV": 0.92, "gap_type": "indirect", "valence_top_at": "Γ", "conduction_bottom_at": "zone-boundary point k = (0, 0, 1)", "least_direct_gap_eV": 1.02, "least_direct_gap_at": "zone-boundary point k = (0, 0, 1)", "band_gap_with_spin_orbit_eV": null}, "structure": {"cell": {"a": 4.693, "c": 16.44}, "sites": [["Ca", "2a", 0, 0, 0], ["Ca", "4b", 0, 0.5, 0.1606], ["Eu", "2a", 0, 0, 0.3299], ["Sb", "2a", 0, 0, 0.525], ["Sb", "2a", 0, 0, 0.8], ["O", "2a", 0, 0, 0.1546]], "relaxed_in": "r²SCAN+rVV10", "starting_structure": "a guess, made by putting other elements into another crystal's structure, and relaxing or resizing it with learned potentials"}, "ground_state": {"method": "r²SCAN+rVV10", "program": "our DFT code", "energy_above_hull_meV_per_atom": 2, "band_gap_eV": 0.0, "band_gap_with_spin_orbit_eV": 0.0, "magnetic_order": "ferromagnetic", "kind_of_order_is_decided_in_this_method": false}, "notes_on_the_results": {"notes": ["Both edges belong to the majority spin.", "The structure was relaxed as a metal's, since r²SCAN+rVV10 leaves it no gap.", "The remaining notes are on the crystal's structure and ground state.", "The magnetic order is undecided, since the lowest states are too close to rank with confidence.", "r²SCAN puts europium's filled 4f states too high, which often closes a gap, and then makes its magnetic order unreliable. In that functional the crystal's electrons nearly fill whole bands, so the real one may well be a semiconductor.", "Spin–orbit coupling takes the ground state's density of states at the Fermi level from 0.04 to 0.00 per eV per atom.", "r²SCAN+rVV10 can choose the wrong magnetic order in a metal."]}, "run_times": {"this_property": ["Our DFT code, HSE06 single point with band energies, 2 runs (7 atoms, 147 k-points, bands at 7 k-points, spin-polarised): 80 to 89 s each on 16 vCPUs (Intel Xeon).", "Our DFT code, PBEsol+U single point, 2 runs (7 atoms, 3×3×3 k-mesh, spin-polarised): 6 to 8 s each on 4 vCPUs (Intel Xeon).", "Our DFT code, PBEsol+U search for the lowest filling of the orbitals (7 atoms, 3×3×3 k-mesh, spin-polarised, light settings): 22 s on 4 vCPUs (Intel Xeon).", "Together these used 47 vCPU-minutes."]}}